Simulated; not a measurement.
{"formula": "Ce2O2Te", "space_group": "I4/mmm", "property": "a calculation that gave no result", "of": {"calculation": "harmonic phonons", "settings": {"functional": "r2SCAN", "wide": true}}, "method": {"name": "harmonic phonons, for the crystal as relaxed in r²SCAN", "program": "dft"}, "notes": ["The remaining notes are on the crystal's structure and ground state.", "r²SCAN leaves the 4f electron of trivalent Ce at the Fermi level, which can make an insulator a metal. A partly filled 4f shell has several states in r²SCAN, and a calculation can end in one that is up to 0.1 eV per atom above the lowest.", "Beside the open 4f shell of trivalent Ce, Eu or Yb, the gap in r²SCAN usually opens at the 4f levels, and was 4 to 8 times too narrow in our tests on five oxides.", "r²SCAN can choose the wrong magnetic order, or give one to a crystal that really has none."], "caution": "The crystal's structure or ground state is in some doubt; see the notes after the results.", "structure": {"cell": {"a": 4.079, "c": 12.968}, "sites": [["Ce", "4e", 0, 0, 0.3414], ["O", "4d", 0, 0.5, 0.25], ["Te", "2a", 0, 0, 0]], "relaxed_in": "r²SCAN", "starting_structure": "a measured one from the Crystallography Open Database"}, "ground_state": {"method": "r²SCAN", "program": "dft", "energy_above_hull_meV_per_atom": 0, "magnetic_order": "ferromagnetic", "kind_of_order_is_decided_in_this_method": false}, "notes_on_the_results": {"notes": ["It was stopped before it finished.", "The remaining notes are on the crystal's structure and ground state.", "A distortion to a lower symmetry strains the crystal by up to 0.6% and shifts atoms by up to 0.03 Å, which is averaged out in the structure that is given."]}, "run_times": {"this_calculation": ["r²SCAN single point, with its SCF unconverged, 95 runs (spin-polarised): from 4.8 min (5 atoms, 960 k-points) to 1.7 h (20 atoms, 240 k-points) on 16 vCPUs, summing to 71 h.", "r²SCAN single point, 55 runs (spin-polarised): from 78 s (5 atoms, 960 k-points) to 90 min (10 atoms, 480 k-points) on 16 vCPUs, summing to 26 h.", "r²SCAN single point, 38 runs (20 atoms, 240 k-points, spin-polarised): 25 min to 3.8 h each on 32 vCPUs, summing to 52 h.", "r²SCAN single point, stopped by an error, 2 runs (5 atoms, 960 k-points, spin-polarised): 5.0 to 9.1 min each on 16 vCPUs (Intel Xeon).", "Together these used 3201 vCPU-hours."]}}